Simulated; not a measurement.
{"fragment": "PtO(acac)", "formula": "PtC5H7O3", "abbreviations": {"acac": "acetylacetonate, C5H7O2"}, "face": "Pt(111)", "about": "Part of a network of reactions for the thermal atomic layer deposition of Pt on itself. The slab was cut from the crystal at rev-vdW-DF2's lattice (a = 3.954 Å), and is 6.8 Å thick, with its lowest 50% of atoms held. In rev-vdW-DF2's tests of this slab with Cl, CO and an adatom, a finer k-mesh than the energies' moved an energy of adsorption by up to 0.02 eV (1.5%), a wider cell (where the site was the same) by 0.03 eV (1.7%), and more held layers by 0.04 eV (2.7%), where the percentages are of those energies' mean size.", "method": "Plane-wave PAW DFT. rev-vdW-DF2 made the structures and vibrations, from starts that learned potentials proposed, and r²SCAN+rVV10, optB88-vdW and RPBE are single points on those structures. optB88-vdW is close kin to rev-vdW-DF2, so their agreement shows little, and RPBE has no dispersion, so it binds large fragments too weakly. A star marks what is adsorbed. Each fragment is alone in its cell on a clean face, where a film that grows is crowded and rough. Energies are electronic, with no zero-point energy unless they say so. The slab is Pt76, with its lowest 38 atoms held, in a cell of 1.29 nm² by 25 Å, with a dipole correction. Its k-mesh is 2×2 shifted for structures and 3×3 shifted for energies, which are extrapolated from a Gaussian smearing of 0.2 eV. Each energy had a search for lower electronic states. rev-vdW-DF2's also tested for a magnet, and the other methods have spin only where it found one. Free molecules and solids were relaxed in rev-vdW-DF2 too, in cells and meshes of their own, and each method has one cutoff for them and the slab. Atoms count as bonded within 1.22 times the sum of their covalent radii plus 0.1 Å, and hollows of different stacking aren't told apart. Wavenumbers are with the slab held still, so by the reduced mass the stretch of a bond to one of its atoms is too low, by up to about half where that atom is much the lighter.", "search": "The learned potential PET-MAD relaxed 112 starts, which were made by docking it at random sites. It then tried 96 changes to the lowest. Another learned potential relaxed 144 more starts. DFT relaxed 5 of the proposed structures.", "known_errors": ["Against 9 binding energies of H, O and small molecules on Ru, Rh and Ir, derived from measurements, the mean absolute error was 0.33 eV (29% of the mean size) in rev-vdW-DF2, 0.49 (43%) in r²SCAN+rVV10, 0.33 (29%) in optB88-vdW and 0.29 (25%) in RPBE. In rev-vdW-DF2, all of them were too strong. RPBE's error is mostly that of NH₃ and two alkanes, which it binds too weakly or not at all. In rev-vdW-DF2, 7 differences between them of over 0.2 eV (0.61 on average) were 25% off, and 100% had the right sign. So rev-vdW-DF2 missed our pass mark (0.2 eV and 25%, with differences under 50% off and 85% right in sign). Trends between faces are barely tested. No measured case had a halogen, a precursor or a large ligand, or was on Mo or a compound.", "In all 26 whole reactions that were checked against tabulated enthalpies (of metal halides, carbonyls and RuO₄), all four methods put the way from the gaseous precursor to the film too far uphill, by a mean 1.6 to 1.9 eV a molecule (47% to 57% of the mean size). Their spread doesn't show this error, and how it's shared among the steps is unknown.", "A random 75 early fragments were searched again, about three times as hard and from another seed. In rev-vdW-DF2 that found a state over 0.1 eV lower (3% of a mean formation energy) in 6 of them, by at most 0.8 eV. The larger ones among them had had about 50 to 65 starts on PET-MAD, where later ones have 112."], "first_starts_that_became_something_else_on_PET-MAD": {"Pt(acac)* + O*": 3, "PtO* + acac*": 1}, "formation_energy_eV": {"reaction": "Pt(solid) + 5 CH4(g) + 3 H2O(g) → PtO(acac)* + 9.5 H2(g)", "rev-vdW-DF2": 6.57, "r²SCAN+rVV10": 6.95, "optB88-vdW": 6.25, "RPBE": 9.11, "range": "2.86 eV, 40% of their mean size (0.70 eV without RPBE)", "signs": "agree"}, "in_rev-vdW-DF2": {"bonded": "Pt to 2 Pt; C to 1 Pt; O to 1 Pt", "bonds_to_the_slab_Å": {"Pt1–Pt(s)": [2.6, 2.64], "C8–Pt(s)": [2.19], "O16–Pt(s)": [1.96]}, "own_bonds_Å": {"C2–C6": 1.5, "Pt1–O7": 2.07, "C6–O7": 1.27, "C6–C8": 1.47, "C8–C10": 1.49, "C10–C11": 1.5, "Pt1–O15": 2.21, "C10–O15": 1.25, "Pt1–O16": 1.9}, "bader_charge_e": -0.14, "bader_charges_e": {"Pt1": 0.73, "C2": 0.01, "C6": 0.8, "O7": -1.06, "C8": -0.08, "C10": 0.85, "C11": 0.0, "O15": -1.04, "O16": -0.69}, "work_function_eV": {"clean": 5.95, "with_it": 4.93}, "d_band_centre_of_the_bonded_atoms_when_clean_eV": -2.18, "largest_move_of_a_slab_atom_Å": 0.23, "wavenumbers_cm-1": "54 58 69 104 112 124 132 147 159 177 198 220 226 248 294 385 436 487 510 564 600 625 661 827 894 940 975 983 995 1002 1146 1191 1326 1335 1346 1391 1396 1414 1418 1474 1518 2921 2926 2991 2993 3003 3047 3048", "poses_and_their_eV_above_it_on_the_structures_mesh": [["Pt to 2 Pt; C to 1 Pt; O to 1 Pt", 0.0], ["Pt to 3 Pt; C to 1 Pt; O to 2 Pt", 0.17], ["Pt to 2 Pt; C to 1 Pt; O to 2 Pt", 0.18], ["Pt to 2 Pt; O to 1 Pt (×2); C to 1 Pt", 0.34], ["Pt to 3 Pt; O to 1 Pt; C to 1 Pt; O to 2 Pt", 0.38]], "structure_Å": "Pt1 0.00 0.00 2.15; C2 0.92 4.11 3.27; H3 0.73 4.16 4.36; H4 0.57 5.05 2.82; H5 2.00 4.00 3.11; C6 0.18 2.93 2.73; O7 0.82 1.83 2.67; C8 -1.24 3.07 2.40; H9 -1.63 4.05 2.70; C10 -2.12 2.00 2.94; C11 -3.50 2.40 3.38; H12 -3.45 2.73 4.43; H13 -3.89 3.24 2.78; H14 -4.19 1.54 3.32; O15 -1.75 0.83 3.20; O16 -0.72 -1.75 1.97; Pt(s) -1.11 0.63 -0.12; Pt(s) 1.58 -0.56 0.10; Pt(s) -1.37 3.33 0.23; Pt(s) -0.72 -2.30 0.09"}, "run_times": ["a search for a fragment's poses with the learned potential PET-MAD (92 atoms): 1,039 s on 16 vCPUs (AMD EPYC).", "relaxations with a learned potential, and not DFT (92 atoms): 23 s on one shared H100.", "rev-vdW-DF2 relaxation of a slab, 6 runs (76 to 92 atoms): 85 to 926 s each on 16 vCPUs (AMD EPYC, Intel Xeon).", "rev-vdW-DF2 single point on a slab, with a search for lower electronic states, 3 runs (76 to 92 atoms): 26 to 789 s each on 16 vCPUs (AMD EPYC).", "r²SCAN+rVV10 single point on a slab, with a search for lower electronic states, 2 runs (76 to 92 atoms): 201 to 359 s each on 16 vCPUs (AMD EPYC, Intel Xeon).", "optB88-vdW single point on a slab, with a search for lower electronic states, 2 runs (76 to 92 atoms): 106 to 130 s each on 16 vCPUs (AMD EPYC).", "RPBE single point on a slab, with a search for lower electronic states, 2 runs (76 to 92 atoms): 88 to 148 s each on 16 vCPUs (Intel Xeon).", "rev-vdW-DF2 force constants of an adsorbate by finite differences in the DFT code, 3 runs (92 atoms): 766 to 1,509 s each on 16 vCPUs (AMD EPYC, Intel Xeon)."]}